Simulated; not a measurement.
{"formula": "MnFe6Ga", "space_group": "P-6m2", "property": "orbital make-up of the electronic states", "method": {"name": "r²SCAN, with Löwdin's projections of the states", "program": "our DFT code", "known_error": "In our tests on 61 crystals, our DFT code and VASP agreed within 0.05 eV on a centre and 1 point on a share nine times in ten, but another choice of orbitals often changes a share by 10 to 60% of itself, and typically moves a centre by 0.1 eV, or by 0.3 for an early metal's d and 0.7 for a metal's p."}, "notes": ["Our DFT code projects the states on free atoms' orbitals, made orthogonal by Löwdin's method, and our own script averages over energy, so counts and shares are approximate.", "A shell's centre is the mean energy of the middle 80% of its filled states, over all its element's atoms, and its marks are the means around their 10% and 90% points. Its count includes its share of the bonds, so a formally empty shell has one too.", "Energies are from the Fermi level, and states are counted down to −12 eV, or −17 for Ga 4s and Ga 4p. A shell may have gaps between its marks, so its centre is a mean and needn't be a level. Weight in a distant band can pull a mark far out, and the centre too.", "Densities of states are of both spins, and are converged to about 5%, except beside narrow peaks and in dips. Those at the Fermi level are averaged over about 0.1 eV, so beside a steep edge they take in its tail.", "The rest of the states lies in shells that aren't named, such as most elements' outer s, or in no orbital, as between the atoms. Most metals' empty p shells aren't projected on, so their neighbours' counts and shares take in part of that weight.", "The remaining notes are on the crystal's structure and ground state.", "r²SCAN puts the magnetic metals Cr, Fe and Co too low in energy beside many of their compounds, so one that has been made can seem unstable, most of all where that element is among its competing phases.", "r²SCAN can give a metal moments that are too large, or that the real one lacks, and can choose the wrong order."], "values": {"filled_shells": {"Mn 3d": {"electrons_per_atom": 5.5, "centre_eV": -3.71, "lower_mark_eV": -4.8, "upper_mark_eV": -1.4}, "Fe 3d": {"electrons_per_atom": 6.8, "centre_eV": -2.46, "lower_mark_eV": -4.5, "upper_mark_eV": -0.7}, "Ga 4s": {"electrons_per_atom": 1.3, "centre_eV": -7.58, "lower_mark_eV": -9.3, "upper_mark_eV": -3.1}, "Ga 4p": {"electrons_per_atom": 2.9, "centre_eV": -3.78, "lower_mark_eV": -6.4, "upper_mark_eV": -1.0}}, "states_at_the_fermi_level_per_eV_per_atom": 0.67, "mean_states_per_eV_per_atom_in_ranges_from_the_fermi_level": {"−1.5 to 0 eV": 1.12, "−0.3 to 0 eV": 0.93, "0 to 0.3 eV": 0.47, "0 to 1.5 eV": 0.7}, "shares_at_the_fermi_level_percent": {"Fe 3d": 75, "Ga 4p": 6, "Mn 3d": 5, "the rest": 13}, "states_at_the_fermi_level_per_eV_per_atom_of_its_element": {"Mn 3d": 0.27, "Fe 3d": 0.68, "Ga 4s": 0.017, "Ga 4p": 0.32}}, "structure": {"cell": {"a": 5.169, "c": 4.194}, "sites": [["Mn", "1a", 0, 0, 0], ["Fe", "3j", 0.5074, 0.4926, 0], ["Fe", "3k", 0.8249, 0.1751, 0.5], ["Ga", "1d", "1/3", "2/3", 0.5]], "relaxed_in": "r²SCAN", "starting_structure": "a calculated one from the Alexandria database"}, "ground_state": {"method": "r²SCAN", "program": "our DFT code", "energy_above_hull_meV_per_atom": 118, "magnetic_order": "ferrimagnetic"}, "notes_on_the_results": {"notes": ["Within 1.5 eV of the Fermi level the density of states, per eV and atom and averaged over about 0.1 eV, is highest (1.74) at −0.95 eV. Within 1.5 eV of the Fermi level it is lowest (0.42) at +0.75 eV."]}, "run_times": {"this_property": ["Our DFT code, r²SCAN single point with density of states (8 atoms, 576 k-points, 3,600-point k-mesh for the density of states, spin-polarised): 51 s on 16 vCPUs (AMD EPYC)."]}}